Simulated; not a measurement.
{"formula": "AlCr5Se8", "space_group": "F-43m", "property": "magnetic ordering temperature, exchange couplings and magnons", "method": {"name": "r²SCAN linear response, with a classical Monte Carlo", "program": "The DFT code and UppASD 6.0.2"}, "notes": ["The spins are turned slightly, with all the electrons free to relax, and the energy is mapped on E = −Σ J e·e over pairs of unit vectors, so a positive J favours parallel spins.", "The magnons are from linear spin-wave theory without anisotropy.", "The Curie–Weiss temperature is much rougher than an ordering temperature, and can have the wrong sign where couplings compete.", "A coupling's neighbours are the number of such pairs that an atom of its first site has, on average.", "An element's sites are numbered as they come in the structure.", "The remaining notes are on the crystal's structure and ground state.", "r²SCAN can choose the wrong magnetic order, or give one to a crystal that really has none."], "caution": "Some of these results are doubtful; see the notes after them.", "values": {"curie_temperature_K": 505, "mean_field_temperature_K": 706, "curie_weiss_temperature_K": 682, "model_keeps_the_order": true, "magnon_bandwidth_meV": 192, "spin_wave_stiffness_meV_Å2": 244, "exchange_stiffness_pJ_per_m": 5.6, "mean_spins_with_what_they_induce_μB": {"Cr1": 4.05, "Cr2": 3.24}, "chief_couplings": [{"pair": "Cr2–Cr2", "distance_Å": 3.66, "neighbours": 3, "J_meV": 16.9}, {"pair": "Cr2–Cr2", "distance_Å": 3.83, "neighbours": 3, "J_meV": 5.8}, {"pair": "Cr2–Cr2", "distance_Å": 7.5, "neighbours": 6, "J_meV": -1.0}, {"pair": "Cr2–Cr2", "distance_Å": 7.5, "neighbours": 6, "J_meV": -0.6}, {"pair": "Cr1–Cr2", "distance_Å": 4.39, "neighbours": 12, "J_meV": 24.1}, {"pair": "Cr1–Cr2", "distance_Å": 6.83, "neighbours": 4, "J_meV": 1.8}]}, "structure": {"cell": {"a": 10.602}, "sites": [["Al", "4a", 0, 0, 0], ["Cr", "4c", 0.25, 0.25, 0.25], ["Cr", "16e", 0.6221, 0.6221, 0.6221], ["Se", "16e", 0.3851, 0.3851, 0.3851], ["Se", "16e", 0.8677, 0.8677, 0.8677]], "relaxed_in": "r²SCAN", "starting_structure": "a calculated one from the Alexandria database"}, "ground_state": {"method": "r²SCAN", "program": "dft", "energy_above_hull_meV_per_atom": 0, "magnetic_order": "ferromagnetic"}, "notes_on_the_results": {"notes": ["In this calculation it is an insulator, with a gap of 0.50 eV. That is judged on a k-mesh, between whose points so narrow a gap may close.", "All of one atom's couplings add up to: Cr1 +303, Cr2 +131 meV. The model fades them out between 7 and 14 Å, and each sum is of the faded ones, though the chief couplings are given whole.", "In the model this order is stable against every small turn, so no spiral, canting or other order lies lower.", "The response is on a k-mesh of 125 points, with a smearing of 0.05 eV.", "With the same couplings, quantum spins that all had one S would have mean-field and Curie–Weiss temperatures (S + 1)/S times as large as these classical ones. But the model's moments differ in size, and if the real spins do too, no such factor holds.", "For Cr, Mn, Fe and Ni, r²SCAN's couplings are usually too strong (judging by Alaei et al., arXiv:2504.15764). Classical spins order too low, which partly hides that in the temperature.", "The remaining notes are on the crystal's structure and ground state.", "Without a U, the gap in r²SCAN of a compound with moments on an open d shell can be several times too narrow."]}, "run_times": {"this_property": ["r²SCAN single point with exchange couplings (14 atoms, 5×5×5 k-mesh, spin-polarised): 5.0 min on 16 vCPUs (Intel Xeon).", "UppASD, classical Heisenberg Monte Carlo temperature scan with the model's ground state and spin waves (5 spins and 509 couplings per cell, supercells of some thousands of spins): 5.9 min on 2 vCPUs (AMD EPYC).", "Together these used 91 vCPU-minutes."]}}